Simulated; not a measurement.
{"material": "amorphous Bi₆₄La₂₁Nb₁₅ oxide", "family": "optical oxide films and glasses", "design": {"base": "Bi", "second": "Nb", "second_percent": 15, "third": "La", "third_percent": 21, "fourth": null, "fourth_percent": 0}, "nominal_atomic_percent": {"Bi": 24.15, "La": 7.92, "Nb": 5.66, "O": 62.26}, "method": "One cell of this glass, which learned potentials quenched from the melt and DFT then relaxed. One cell's values scatter about the glass's. Springs kept the hot anions from pairing. So fast a quench leaves more disorder than a real glass has, and the composition may really crystallise or unmix. VASP then calculated the cells in r²SCAN+rVV10 at one k-point, without spin. A cell counts as relaxed if no force is over 0.15 eV/Å. A learned potential proposes how the ions follow a strain or a field, and directions in which it slides are pinned. That can leave one cell's modulus a fifth too high. The moduli are Voigt's averages, an upper bound. Neighbours are counted within 1.32 times the cation's usual distance to its three nearest anions, and their means are over the cations. The mean bond length averages each kind of bond's median. The formation energy is from the elements' crystals and molecules, whose runs had their own cutoff and k-meshes, with no correction. ε∞ and the Born charges are plain r²SCAN's. ε∞ and the Born charges are from our DFT code, by perturbation theory on a 3×3×3 mesh, and the ions' part of κ from its r²SCAN+rVV10 forces at one k-point. For the charges and the ions' part, our DFT code first relaxed each cell's atoms and volume again, in r²SCAN+rVV10. ε∞, the other values and any relaxed structure shown are of the cells as VASP had relaxed them. The spectrum is VASP's r²SCAN+U, with a U of 3 eV on La's 4f shell, in Dudarev's form. It is of independent electrons on a 2×2×2 mesh, with the empty bands raised by HSE06's shift from r²SCAN+U's levels. Tauc's line is fitted where α is 30,000 to 200,000 per cm, and no gap is given where it ends well below the cells' lowest transitions. The index is at 633 nm, from our DFT code's ε∞, with that spectrum's dispersion.", "check_against_measurements": {"summary": "Against measurements on dense films and bulk glasses of oxides and oxynitrides, this method's mean error, and its root-mean-square error in a change, were: density 1% low and 5% (45 cases); Young's modulus 18% low and 21% (29 cases); index 1% high and 3% (34 cases); dielectric constant κ 3% low and 37% (76 cases); Tauc gap 13% low and 23% (31 cases, and 1 with no value). Over amorphous materials of all sorts, they were 1% high and 2% for 50 bond lengths, and 1% high and 13% for 53 coordination numbers. No formation energy or thermal conductivity was compared. Those cases had ε∞, the Born charges and the forces from VASP, so the index and κ with our DFT code's haven't been compared with measurements. Those cases had no U on La, so the Tauc gap and the index with it haven't been compared with measurements.", "properties": {"density": {"bar": "met", "least_change_taken_as_resolved": "12%"}, "Young's modulus": {"bar": "missed, with an error in a change of 21% (23% among films), against a bar of 11% and 64% for predicting no change", "least_change_taken_as_resolved": "26%"}, "refractive index": {"bar": "missed, with an error in a change of 4.1% among films, against a bar of 3.5% and 19% for predicting no change", "least_change_taken_as_resolved": "7%"}, "dielectric constant κ": {"bar": "missed, with an error in a change of 37% (45% among films), against a bar of 15% and 90% for predicting no change", "least_change_taken_as_resolved": "57%"}, "Tauc gap": {"bar": "missed, with an error in a change of 23%, against a bar of 9% and 39% for predicting no change", "least_change_taken_as_resolved": "26%"}, "mean bond length": {"bar": "missed, with an error in a change of 2.7% among films, against a bar of 2% and 22% for predicting no change", "least_change_taken_as_resolved": "4%"}, "mean coordination number": {"bar": "missed, with an error in a change of 13% (15% among films), against a bar of 10% and 69% for predicting no change", "least_change_taken_as_resolved": "17%"}}}, "atoms_in_the_cell": {"Bi": 24, "La": 8, "Nb": 6, "O": 63}, "density_g_per_cm3": 7.139, "youngs_modulus_gpa": 51.349, "mean_coordination": 5.474, "mean_bond_length_angstrom": 2.276, "formation_energy_ev_per_atom": -2.127, "static_dielectric_constant": 24.292, "refractive_index": 2.242, "tauc_gap_ev": 3.326, "bulk_modulus_gpa": 39.065, "shear_modulus_gpa": 20.044, "electronic_dielectric_constant": 4.705, "hse06_gap_between_levels_at_gamma_ev": 3.11, "failures": [], "structure_from_the_learned_potential": {"cubic_cell_side_angstrom": 12.303, "positions_angstrom": {"Bi": [[8.468, 8.51, 12.124], [4.283, 2.954, 6.978], [1.429, 2.229, 10.003], [9.304, 1.967, 4.863], [2.266, 8.665, 9.867], [10.833, 0.544, 7.667], [0.324, 5.32, 3.863], [0.506, 9.833, 6.78], [1.873, 6.525, 0.715], [2.231, 11.322, 4.113], [10.083, 8.703, 8.692], [7.481, 4.644, 4.702], [12.156, 11.565, 10.819], [8.67, 10.63, 5.762], [5.579, 11.13, 3.097], [6.055, 1.95, 11.245], [11.564, 5.96, 10.354], [1.775, 5.738, 7.588], [3.771, 4.202, 3.193], [11.039, 11.416, 2.798], [5.528, 7.619, 4.407], [5.576, 10.808, 10.295], [4.092, 4.999, 10.844], [9.502, 7.298, 5.337]], "La": [[7.741, 5.291, 11.294], [10.791, 4.17, 7.543], [4.924, 10.36, 6.642], [5.071, 8.095, 0.339], [1.162, 2.099, 5.512], [12.199, 2.292, 1.716], [6.582, 7.361, 8.364], [9.965, 2.127, 10.716]], "Nb": [[1.49, 10.019, 0.898], [8.721, 2.045, 1.652], [2.62, 12.282, 7.849], [9.878, 4.951, 1.711], [7.36, 3.447, 8.319], [3.323, 1.0, 0.811]], "O": [[0.62, 4.844, 9.101], [7.175, 7.072, 0.517], [7.803, 3.041, 10.258], [10.268, 4.421, 10.002], [10.29, 3.144, 0.527], [9.776, 12.159, 4.63], [11.733, 2.125, 8.755], [5.667, 2.776, 8.848], [7.733, 1.475, 3.062], [5.676, 9.257, 2.234], [9.762, 6.047, 0.235], [2.293, 6.72, 10.817], [1.006, 9.161, 11.482], [3.555, 4.719, 7.923], [4.066, 10.207, 4.385], [1.557, 0.118, 9.522], [8.939, 2.486, 7.894], [8.159, 3.986, 1.563], [5.203, 5.498, 4.163], [2.69, 8.412, 1.099], [6.613, 10.784, 5.038], [9.046, 9.173, 4.37], [7.971, 1.458, 0.032], [5.731, 3.933, 11.813], [10.094, 2.915, 3.146], [11.004, 6.785, 8.452], [5.193, 7.997, 6.467], [7.61, 5.226, 8.737], [7.421, 6.755, 5.095], [1.169, 9.895, 2.743], [0.729, 3.347, 3.698], [4.365, 12.129, 8.393], [0.251, 9.336, 8.78], [2.357, 2.411, 1.484], [9.527, 5.969, 3.208], [3.827, 5.798, 0.582], [8.602, 8.078, 7.259], [3.293, 1.532, 11.297], [2.464, 11.489, 0.371], [0.484, 11.992, 7.001], [10.661, 9.782, 6.857], [0.655, 4.541, 6.297], [10.172, 0.664, 1.639], [6.575, 3.77, 6.495], [12.031, 10.836, 0.76], [5.483, 6.484, 10.44], [6.102, 9.681, 8.646], [3.201, 3.423, 5.057], [8.424, 7.54, 10.26], [11.842, 4.894, 1.881], [11.149, 2.196, 6.019], [2.26, 5.73, 3.057], [3.027, 0.346, 5.991], [5.135, 1.203, 0.948], [2.612, 10.349, 7.537], [0.011, 1.32, 11.563], [4.016, 9.55, 10.89], [3.41, 12.278, 2.691], [0.245, 0.483, 3.344], [9.25, 4.874, 5.922], [10.362, 12.167, 9.801], [2.324, 2.021, 7.854], [6.737, 9.622, 11.636]]}}, "structure_relaxed_by_dft": {"cubic_cell_side_angstrom": 12.14, "positions_angstrom": {"Bi": [[8.48, 8.264, 0.007], [4.228, 2.914, 6.758], [1.311, 2.274, 9.829], [9.09, 2.091, 4.835], [2.275, 8.562, 9.821], [10.681, 0.506, 7.479], [0.285, 5.297, 3.83], [0.508, 9.687, 6.726], [1.764, 6.403, 0.712], [2.337, 11.166, 4.161], [9.897, 8.697, 8.627], [7.241, 4.689, 4.349], [11.988, 11.321, 10.676], [8.493, 10.583, 5.74], [5.607, 10.824, 3.016], [5.967, 1.857, 10.97], [11.402, 5.939, 10.236], [1.753, 5.757, 7.508], [3.631, 4.042, 2.926], [10.92, 11.225, 2.933], [4.933, 7.497, 4.389], [5.582, 10.614, 10.44], [4.004, 4.84, 10.601], [9.197, 7.237, 5.17]], "La": [[7.664, 5.141, 11.064], [10.598, 4.227, 7.4], [5.02, 10.385, 6.683], [5.059, 7.721, 0.484], [1.12, 2.07, 5.406], [12.029, 2.212, 1.682], [6.487, 7.327, 8.287], [9.833, 2.053, 10.525]], "Nb": [[1.444, 9.816, 1.009], [8.591, 1.994, 1.606], [2.612, 0.007, 7.808], [9.761, 4.892, 1.631], [7.233, 3.412, 8.054], [3.33, 0.886, 0.698]], "O": [[0.607, 4.741, 8.971], [7.151, 6.796, 0.603], [7.709, 2.941, 9.992], [10.079, 4.403, 9.848], [10.164, 3.087, 0.455], [9.661, 12.109, 4.7], [11.558, 2.121, 8.629], [5.56, 2.77, 8.668], [7.553, 1.508, 3.007], [5.687, 8.626, 2.674], [9.715, 6.023, 0.139], [2.298, 6.551, 10.58], [0.955, 8.857, 11.477], [3.562, 4.748, 7.726], [4.123, 9.951, 4.419], [1.457, 0.106, 9.399], [8.792, 2.416, 7.625], [8.036, 3.951, 1.424], [5.187, 5.326, 3.689], [2.695, 8.234, 1.22], [6.489, 11.144, 4.953], [8.836, 9.235, 4.235], [7.914, 1.366, 12.108], [5.644, 3.804, 11.634], [9.921, 2.983, 3.06], [10.903, 6.799, 8.31], [5.196, 8.115, 6.516], [7.538, 5.17, 8.516], [7.097, 6.755, 4.906], [1.186, 9.732, 2.868], [0.764, 3.336, 3.58], [4.311, 11.979, 8.478], [0.232, 9.393, 8.781], [2.323, 2.257, 1.411], [9.369, 5.961, 3.086], [3.688, 5.541, 0.551], [8.448, 8.085, 7.145], [3.336, 1.46, 11.059], [2.409, 11.267, 0.364], [0.532, 11.874, 6.804], [10.499, 9.9, 6.811], [0.626, 4.61, 6.145], [10.043, 0.621, 1.721], [6.432, 3.708, 6.246], [11.816, 10.56, 0.877], [5.437, 6.353, 10.346], [6.2, 9.656, 8.705], [3.147, 3.401, 4.898], [8.378, 7.49, 10.167], [11.712, 4.845, 1.77], [10.988, 2.266, 5.91], [2.214, 5.723, 2.96], [3.149, 0.437, 5.97], [5.145, 1.041, 0.871], [2.624, 10.241, 7.371], [12.103, 1.25, 11.421], [4.048, 9.243, 10.915], [3.565, 11.973, 2.673], [0.337, 0.476, 3.411], [9.084, 4.905, 5.764], [10.221, 11.915, 9.6], [2.246, 2.036, 7.78], [6.679, 9.441, 11.862]]}}, "run_times": ["r²SCAN response to a field in our DFT code, 8 runs (100 to 101 atoms): 41 to 48 s each on one H100.", "r²SCAN+rVV10 relaxation in our DFT code, 4 runs (100 to 101 atoms): 189 to 393 s each on 8 vCPUs (AMD EPYC, Intel Xeon).", "r²SCAN+rVV10 force constants in our DFT code, along moves proposed by the learned potential PET-MAD-S 1.6, 4 runs (100 to 101 atoms): 182 to 254 s each on 8 vCPUs (AMD EPYC)."]}